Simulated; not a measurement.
{"formula": "Sr2FeTaO6", "space_group": "P2_1/c", "property": "barrier to an ion's migration", "of": {"ion": "Sr", "charge": 2, "mechanism": "vacancy", "path": "the easiest"}, "method": {"name": "r²SCAN+U (U = 2.5 eV on Fe) in a supercell, on paths from nudged elastic bands in the learned potential PET-OMat", "program": "The DFT code, with UPET 0.3.1 and ASE 3.30 for the paths", "known_error": ""}, "notes": ["The barrier is the least energy, above the lowest form of one isolated vacancy, at which the hops that were found join into an endless path. The energy to make the vacancy, its binding to other defects, and zero-point motion are left out.", "The supercell has 80 atoms and repeats every 11.2 Å, with the crystal's lattice held. The vacancy is made by removing Sr²⁺, against a uniform background charge, so no polaron goes with it.", "The potential's own figures and the size corrections come from structures that the learned potential PET-OMat relaxed and DFT didn't. The potential was trained on PBE, and has no notion of charge.", "Each energy has its own size correction, for the strain between the defect and its periodic copies, which the potential finds in a cell of 320 atoms. By a sum over point charges, the charge's interaction with its copies makes the barrier too high by about 0.8 eV divided by the static permittivity, which wasn't calculated.", "Fixed settings of the search for hops, unless a run says otherwise: BFGS relaxes the defect's forms to 0.015 eV/Å or for 150 steps, whichever comes first. Each hop is first relaxed halfway along, in up to 5 of the roomiest ways past the atoms in between. Only hops that may bear on a barrier, and a few more, get a band, by one of those ways. Another way gets one only if its middle lies below that band's top, so a lower way can be missed. A band starts with 5 to 9 images between its ends, and has springs of 1 eV/Å² and the improved tangent. FIRE moves it to 0.3 eV/Å or for 25 steps, and then, with its top image climbing and looser limits for the others, to 0.04 eV/Å or for 80 steps. A band that passes a resting place is split there. A top image that hasn't settled is then moved on its own, by BFGS. A hop is given up if its ends relax to other places, if over 0.12 eV/Å is left on its top image, or if an atom jumps over 2.2 Å between images. In a larger cell BFGS relaxes each form and saddle to 0.01 eV/Å or for 110 steps, with a saddle kept from moving along its unstable mode, or along its band if none is found. It counts as lost there if its fastest atom's distance to one of its 4 nearest neighbours changes by over 0.3 Å. Any band still running 120 minutes into the search is stopped, and so is any relaxation at 180 minutes.", "Fixed settings of the denser bands in PET-OMat: up to 12 hops that still have no saddle, and may decide the easiest path or the barrier that was asked for, get such bands from two starts, and keep the lower. Those have 7 to 35 images between their ends, whatever number the run has set, and springs of 5 eV/Å². FIRE moves them whole for up to 250 steps, and only then do their top images climb, by BFGS. They are given up 220 minutes into the search, and in this potential the search's other two limits on time are 180 minutes longer than usual.", "Fixed settings of DFT's correction of a hop: it takes up to 10 quasi-Newton steps, which start from the potential's force constants and move no atom over 0.2 Å. They end once the next is predicted to change the energy by under 0.02 eV, or 0.06 after the last that is allowed, and that change is added. A saddle whose first forces reach 0.15 eV/Å (rms) is also tested by a step off it, if any step is left.", "The values leave out spin–orbit coupling.", "The remaining notes are on the crystal's structure and ground state.", "In our tests on oxides, the gap in r²SCAN with a U missed measured ones by 0.5 eV on average, and was about as often too wide as too narrow.", "r²SCAN+U can choose the wrong magnetic order, or give one to a crystal that really has none."], "structure": {"cell": {"a": 5.634, "b": 5.613, "c": 9.724, "beta": 125.41}, "sites": [["Sr", "4e", 0.2473, 0.0087, 0.7497], ["Fe", "2a", 0, 0, 0], ["Ta", "2d", 0.5, 0, 0.5], ["O", "4e", 0.2141, 0.2343, 0.4748], ["O", "4e", 0.2408, 0.7386, 0.4746], ["O", "4e", 0.3012, 0.0034, 0.2525]], "relaxed_in": "r²SCAN+U (U = 2.5 eV on Fe)", "starting_structure": "a calculated one from the Materials Project"}, "values": {"barrier_eV": 3.44, "path_crosses_the_crystal": "along [101]", "hops_calculated_in_DFT": [{"between": "two Sr sites", "length_Å": 3.96, "direction": "along [101]", "saddle_above_the_lowest_form_eV": 3.44}, {"between": "two Sr sites", "length_Å": 3.97, "direction": "along [101]", "saddle_above_the_lowest_form_eV": 3.44}, {"between": "two Sr sites", "length_Å": 3.96, "direction": "along ⟨110⟩", "saddle_above_the_lowest_form_eV": 3.53}, {"between": "two Sr sites", "length_Å": 4.0, "direction": "along ⟨110⟩", "saddle_above_the_lowest_form_eV": 3.6}], "neighbours_of_the_moving_ion": {"at_the_limiting_saddle": "4 O at 2.29 Å and 2 Fe at 2.96 Å", "nearest_other_atom_there": "Ta at 3.02 Å", "nearest_O_there_had_they_not_moved": "1.89 to 2.10 Å", "nearest_O_when_it_is_on_its_lattice_site": "9 at 2.56 to 2.89 Å"}, "size_correction_in_the_barrier_eV": -0.28, "by_the_learned_potential_alone": {"barrier_eV": 3.41, "energies_along_the_limiting_hop_without_size_correction_eV": [0.0, 0.44, 1.61, 3.03, 3.69, 2.87, 1.45, 0.4, 0.0], "limiting_hop_bows_by_Å": 0.0}}, "ground_state": {"method": "r²SCAN+U", "program": "dft", "energy_above_hull_meV_per_atom": 0, "magnetic_order": "antiferromagnetic"}, "notes_on_the_results": {"notes": ["The supercell's net moment is 0.0 μB with the vacancy at rest, and 0.0 at the saddle. Each was started from one pattern of spins, and other states of the spins or orbitals, which weren't searched, could shift the barrier.", "On the potential's vacancy and saddle, r²SCAN+U found forces of 0.25 eV/Å (rms). Relaxing them in r²SCAN+U moved atoms by up to 0.12 Å. That took 2 steps for the vacancy and 2 steps for the saddle.", "Joining hops into one network in all three directions takes 3.53 eV, by a calculation that rests partly on structures which only the potential relaxed.", "The potential's own barrier is rough, as any over 3 eV is, since a potential learns few cells that are so squeezed. To the potential this lattice is stretched, with a mean tension of 1.1 GPa, which can shift its own values. PET-OMat learned the oxides and fluorides of Fe with a Hubbard U. PET-OMat takes no spins as input, and learned mostly from parallel ones.", "In the supercell the potential has 3.69 eV for the saddle that limits its own easiest path, and on the same structures, with no atom moved, a second potential, MACE-MPA-0, has 3.36 eV.", "The search follows a limited number of forms and hops, and can miss a lower path. Of 10 candidate hops, 4 were followed to a saddle. The search dropped 6 of the 10 beforehand, for lying over about 5 eV halfway or for sliding to another resting place."]}, "run_times": {"this_property": ["The learned potential PET-OMat, relaxations and nudged elastic bands for a vacancy's hops, then single points of the smaller cell in MACE-MPA-0 (79 atoms, at least 4 paths, minima and saddles relaxed again with 319 atoms): 3.7 min on 16 vCPUs (AMD EPYC).", "The learned potential PET-OMat, finite-difference Hessian to precondition DFT's steps, 5 runs (79 atoms): 40 to 55 s each on 4 vCPUs, summing to 3.9 min.", "r²SCAN+U single point, 20 runs (79 atoms, 1 k-point, spin-polarised, charged cell): 30 to 74 s each on 4 vCPUs (AMD EPYC), summing to 17 min.", "Together these used 2.4 vCPU-hours."]}}